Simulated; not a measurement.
{"title": "Ge (second layer) + Si (top layer) → Ge (top layer) + Si (second layer), on H-covered Si(001)-2×1, strained by +1.5% in its plane", "sort": "direct exchange between the top two layers", "process": "epitaxy on Si from the vapour, or its doping, pretreatment or contamination", "equation": "Ge (second layer) + Si (top layer) → Ge (top layer) + Si (second layer)", "surface": "H-covered Si(001)-2×1, strained by +1.5% in its plane: rows of dimers, eight to a cell. Each dangling bond bears H.", "series": [{"series": "direct exchange between the top two layers, as the strain changes (dopant: Ge; crystal: Si; face: (001)-2×1; cover: H)", "what_changes": "the strain", "here": "strained by +1.5% in its plane"}, {"series": "direct exchange between the top two layers, as the cover changes (dopant: Ge; crystal: Si; face: (001)-2×1; strain: strained by +1.5% in its plane)", "what_changes": "the cover", "here": "H"}, {"series": "direct exchange between the top two layers, as the dopant changes (crystal: Si; face: (001)-2×1; cover: H; strain: strained by +1.5% in its plane)", "what_changes": "the dopant", "here": "Ge"}], "method": {"slab": "The slab has 7 atomic layers, and was built, before its strain, at the bulk's r²SCAN+rVV10 lattice constants. Its lowest two layers are held, as is the underside's ending of H. The top's reconstruction and cover were chosen, and weren't tested against others. For this record DFT relaxed all but the 64 held atoms of the slab's 160 (GeSi₁₁₁H₄₈), in a periodic cell of 15.61 by 15.61 Å at 90° (2.44 nm²) that is 22.5 Å high.", "dft": "Plane-wave PAW DFT in our DFT code, with a cutoff of 510 eV (around which the plane waves fade out), the single k-point (0.25, 0.25), Gaussian smearing of 0.02 eV and a dipole correction. Structures were converged on r²SCAN+rVV10's own forces, to 0.03 eV/Å unless a doubt says otherwise, by our optimiser, in which a learned potential only chooses the next point. Each energy is then a single point with a search for lower electronic states, magnetic ones included. The values in HSE06-D3(BJ), rev-vdW-DF2 and RPBE are such single points on r²SCAN+rVV10's structures, and not those methods' own minima or saddles. RPBE has no dispersion term, so can put a state that dispersion binds, as it does a large adsorbed molecule, far too high. The values on a finer k-mesh are single points on the same structures. VASP 6.6.1 repeated r²SCAN+rVV10's single points, with its own PAW datasets and a cutoff of 600 eV.", "search": "Paths were searched with the potential PET-MAD (PET-MAD-S 1.6, learned from r²SCAN without spin), with D3(BJ) added. It relaxed 32 chains of images to 2 given ends, and found 30 paths, repeats included. 7 of the lowest paths were then tried in DFT. The record gives one that runs downhill from the gas if there is one, and otherwise the lowest, preferring those without side reactions. Each saddle has a negative curvature in DFT, and was followed down on both sides. A lower path, or another reaction altogether, may exist.", "clusters": "A value “on a cluster” is the slab's in HSE06-D3(BJ), plus the named method's less HSE06-D3(BJ)'s on H30GeSi25, which is cut from each structure around the reacting atoms, with H on its 24 cut bonds. A gas is its own cluster. Those runs are our DFT code's, all-electron and scalar-relativistic, with the functionals in x2c-TZVPPall with added diffuse functions, and with no counterpoise correction. Whatever the cluster leaves out, such as most of a molecule's binding by dispersion, stays the hybrid's. As a test of the cut, the change from r²SCAN+rVV10 to HSE06-D3(BJ) in the reaction energy differs by 0.00 eV between cluster and slab, or 4% of that value.", "zero_point_terms": "They are harmonic, from the vibrations of 10 atoms at and around the reacting bonds, with all the others held. Each is for r²SCAN+rVV10's own states, and needn't suit a method whose value is between others.", "warnings": "The optimiser's points go through the program's interface for dynamics, which can warn of a trajectory's energy whenever the search jumps to an unrelated structure. A real change of electronic state at a given structure shows against its single point, and is then listed as a doubt."}, "known_errors": ["This sort of step hasn't been checked against measurements. Where 17 of our saddles' energies from the gas were set against experiments, mostly for small molecules on silicon and metals, r²SCAN+rVV10 was off by 0.38 eV on average (70% of their mean size), and too low in 16. On the same structures the error was 0.30 eV (55%) in rev-vdW-DF2, 0.28 eV (51%) in RPBE.", "In 94 random steps of this kind, a second search with two to four times the tries found a path more than 0.1 eV lower, or one with no barrier, in 6, where barriers averaged 1.0 eV. Six slower ones hadn't ended, and neither search can find a mechanism that wasn't among its routes.", "On our structures, mostly of non-metals, VASP's single points repeated 133 of r²SCAN+rVV10's barriers to 0.008 eV on average (1% of their mean size), and 159 reaction energies to 0.012 eV (1%). A finer k-mesh moved such values by under 0.01 eV on average (under 1%), and by 0.17 eV at most.", "Energies are electronic ones, extrapolated to no smearing, with no zero-point, thermal or entropy terms and no spin–orbit coupling. They hold for this slab and coverage, and the slab's size wasn't varied for this case."], "doubts": ["Some of these results are doubtful; see the notes after them."], "reacting_bonds": {"site_and_mechanism": "the two bonded atoms swap places directly, with no adatom or vacancy to help"}, "outcome": "4 saddles were found on the path.", "values": [{"quantity": "barrier", "definition": "The energy of saddle 2 less that of the surface before the step. It's the path's largest rise from a minimum to a later saddle.", "eV": {"r²SCAN+rVV10": 3.67, "HSE06-D3(BJ)": 3.78, "rev-vdW-DF2": 3.5, "RPBE": 3.51, "ωB97M-V on a cluster": null, "r²SCAN+rVV10 on a finer k-mesh": 3.66, "r²SCAN+rVV10 in VASP": 3.68}, "agreement": "The slab's 3 methods with dispersion span 0.28 eV, or 8% of r²SCAN+rVV10's value.", "zero_point_term_to_add_eV": {"r²SCAN+rVV10": -0.09}}, {"quantity": "reverse barrier", "definition": "The energy of saddle 2 less that of the path's end. It's the largest such rise on the way back from the path's end.", "eV": {"r²SCAN+rVV10": 3.55, "HSE06-D3(BJ)": 3.67, "rev-vdW-DF2": 3.39, "RPBE": 3.41, "ωB97M-V on a cluster": null, "r²SCAN+rVV10 on a finer k-mesh": 3.54, "r²SCAN+rVV10 in VASP": 3.56}, "agreement": "The slab's 3 methods with dispersion span 0.28 eV, or 8% of r²SCAN+rVV10's value.", "zero_point_term_to_add_eV": {"r²SCAN+rVV10": -0.09}}, {"quantity": "reaction energy", "definition": "The energy of the path's end less that of the surface before the step. It's negative where the step releases energy. The product is the minimum in which this path ends, and may not be the lowest.", "eV": {"r²SCAN+rVV10": 0.12, "HSE06-D3(BJ)": 0.11, "rev-vdW-DF2": 0.11, "RPBE": 0.1, "ωB97M-V on a cluster": 0.15, "r²SCAN+rVV10 on a finer k-mesh": 0.12, "r²SCAN+rVV10 in VASP": 0.13}, "agreement": "The slab's 3 methods with dispersion agree on the sign, and span 0.01 eV, or 8% of r²SCAN+rVV10's value. RPBE, without dispersion, has the same sign as r²SCAN+rVV10.", "zero_point_term_to_add_eV": {"r²SCAN+rVV10": -0.01}}], "rate_constants": {"about": "log₁₀ of rates in s⁻¹ over one saddle at one site, by harmonic transition-state theory. Each takes its method's energies, and r²SCAN+rVV10's quantum vibrations of the atoms that the zero-point terms cover, with those under 50 cm⁻¹ raised to that. The spread is that of the methods with dispersion. It isn't the whole error, since tunnelling, other paths, anharmonic motion and the other atoms' entropy are left out. None is given where a barrier is too low for the theory, or from a molecule that the method binds by under 3kT. They haven't been checked against measurements, and aren't rates of growth or etching.", "tables": [{"of": "From the surface before the step over saddle 2.", "rates": [{"celsius": 400, "log10_per_second": {"r²SCAN+rVV10": -12.6, "HSE06-D3(BJ)": -13.5, "rev-vdW-DF2": -11.4, "RPBE": -11.5}, "spread_in_decades": 2.1}, {"celsius": 600, "log10_per_second": {"r²SCAN+rVV10": -6.4, "HSE06-D3(BJ)": -7.0, "rev-vdW-DF2": -5.4, "RPBE": -5.5}, "spread_in_decades": 1.6}, {"celsius": 800, "log10_per_second": {"r²SCAN+rVV10": -2.4, "HSE06-D3(BJ)": -3.0, "rev-vdW-DF2": -1.7, "RPBE": -1.7}, "spread_in_decades": 1.3}, {"celsius": 1000, "log10_per_second": {"r²SCAN+rVV10": 0.2, "HSE06-D3(BJ)": -0.2, "rev-vdW-DF2": 0.9, "RPBE": 0.9}, "spread_in_decades": 1.1}]}, {"of": "Backwards from the path's end over saddle 2.", "rates": [{"celsius": 400, "log10_per_second": {"r²SCAN+rVV10": -11.8, "HSE06-D3(BJ)": -12.7, "rev-vdW-DF2": -10.6, "RPBE": -10.8}, "spread_in_decades": 2.1}, {"celsius": 600, "log10_per_second": {"r²SCAN+rVV10": -5.8, "HSE06-D3(BJ)": -6.4, "rev-vdW-DF2": -4.8, "RPBE": -5.0}, "spread_in_decades": 1.6}, {"celsius": 800, "log10_per_second": {"r²SCAN+rVV10": -2.0, "HSE06-D3(BJ)": -2.5, "rev-vdW-DF2": -1.2, "RPBE": -1.3}, "spread_in_decades": 1.3}, {"celsius": 1000, "log10_per_second": {"r²SCAN+rVV10": 0.7, "HSE06-D3(BJ)": 0.2, "rev-vdW-DF2": 1.3, "RPBE": 1.2}, "spread_in_decades": 1.1}]}]}, "notes": ["ωB97M-V on a cluster gave no energy for saddle 2. A closed shell or a doublet on the cluster can't stand for the slab's spin."], "states": {"about": "All of these are r²SCAN+rVV10's, unless a key names another method. An atom's number is its place in the cell, and a bonded neighbour is any atom within about 1.3 times the sum of the covalent radii, which at a saddle can be a mere contact. Energies count from the surface before the step, with any arriving gas far away. An imaginary wavenumber is from DFT's curvature along a direction that the optimiser's model gave, so its size is a lower limit. Stiff vibrations are the harmonic ones above 1300 cm⁻¹, of the atoms around the reacting bonds alone. Bader's charges are left out where their basins were doubtful, and on a slab with covalent bonds between like atoms, where their signs can mislead. Löwdin's are on another scale, and are too positive by the electrons that their orbitals miss, as their mean shows. Atoms' moments are Hirshfeld's. A slab's gap and edges are those of the whole thin slab at its k-points, surface states and underside included, so they aren't the material's own. Those points omit Γ, so they can overstate even the slab's gap, and serve only to compare states. The dipole is the whole cell's, and is positive where its positive end is on top.", "in_order": [{"state": "the surface before the step", "is": "a minimum", "energy_eV": 0.0, "stiff_vibrations_per_cm": [2153, 2157, 2160], "bonded_neighbours_Å": {"Si11": "H159 1.49, Si27 2.37, Si12 2.41, Ge23 2.41", "Ge23": "Si39 2.40, Si11 2.41, Si7 2.41, Si38 2.43"}, "loewdin_charges_e": {"Si11": 0.18, "Ge23": -0.09, "mean of all atoms": 0.04}, "gap_eV": {"r²SCAN+rVV10": 1.83, "HSE06-D3(BJ)": 2.28}, "band_edges_from_the_vacuum_eV": {"r²SCAN+rVV10": {"highest_filled": -5.41, "lowest_empty": -3.59}, "HSE06-D3(BJ)": {"highest_filled": -5.66, "lowest_empty": -3.38}}, "dipole_e_Å": 0.18}, {"state": "the path's start", "is": "a minimum", "energy_eV": 0.0}, {"state": "saddle 1", "is": "a saddle", "energy_eV": 3.19, "imaginary_wavenumber_per_cm": 242, "stiff_vibrations_per_cm": [2135, 2153, 2192], "bonded_neighbours_Å": {"Si11": "H159 1.49, Ge23 2.26, Si12 2.42, Si7 2.63", "Ge23": "Si11 2.26, Si38 2.40, Si39 2.40, Si7 2.95"}, "loewdin_charges_e": {"Si11": 0.31, "Ge23": 0.07, "mean of all atoms": 0.04}, "gap_eV": {"r²SCAN+rVV10": 0.53, "HSE06-D3(BJ)": 0.87}, "dipole_e_Å": 0.19, "other_bonds_since_the_reactants": "Si7–Si11 formed, and Si11–Si27 parted"}, {"state": "intermediate 1", "is": "a minimum", "energy_eV": 2.24, "other_bonds_since_the_reactants": "Si7–Si11 and Ge23–Si27 formed, and Si7–Ge23 and Si11–Si27 parted"}, {"state": "saddle 2", "is": "a saddle", "energy_eV": 3.67, "imaginary_wavenumber_per_cm": 124, "stiff_vibrations_per_cm": [2137, 2149, 2159], "bonded_neighbours_Å": {"Si11": "H159 1.49, Ge23 2.32, Si7 2.33, Si38 2.92", "Ge23": "Si11 2.32, Si39 2.46, Si27 2.56, Si38 2.57"}, "loewdin_charges_e": {"Si11": 0.18, "Ge23": -0.08, "mean of all atoms": 0.04}, "moments_muB": {"cell": 0.0, "Si12": 0.6, "Si11": -0.39}, "gap_eV": {"r²SCAN+rVV10": 0.75, "HSE06-D3(BJ)": 0.99}, "dipole_e_Å": 0.2, "other_bonds_since_the_reactants": "Si7–Si11, Si11–Si38 and Ge23–Si27 formed, and Si7–Ge23, Si11–Si12 and Si11–Si27 parted"}, {"state": "intermediate 2", "is": "a minimum", "energy_eV": 1.36, "other_bonds_since_the_reactants": "Si7–Si11, Si11–Si38, Si12–Ge23 and Ge23–Si27 formed, and Si7–Ge23, Si11–Si12, Si11–Si27 and Ge23–Si38 parted"}, {"state": "saddle 3", "is": "a saddle", "energy_eV": 2.38, "imaginary_wavenumber_per_cm": 291, "stiff_vibrations_per_cm": [2080, 2140, 2161], "bonded_neighbours_Å": {"Si11": "H159 1.50, Si7 2.36, Si38 2.39, Si39 2.60, Ge23 2.72", "Ge23": "Si12 2.46, Si27 2.46, Si11 2.72"}, "loewdin_charges_e": {"Si11": 0.07, "Ge23": -0.03, "mean of all atoms": 0.04}, "gap_eV": {"r²SCAN+rVV10": 0.74, "HSE06-D3(BJ)": 1.17}, "dipole_e_Å": 0.11, "other_bonds_since_the_reactants": "Si7–Si11, Si11–Si38, Si11–Si39, Si12–Ge23 and Ge23–Si27 formed, and Si7–Ge23, Si11–Si12, Si11–Si27, Ge23–Si38 and Ge23–Si39 parted"}, {"state": "intermediate 3", "is": "a minimum", "energy_eV": 1.31, "other_bonds_since_the_reactants": "Si7–Si11, Si11–Si38, Si11–Si39, Si12–Ge23, Ge23–Si27 and Ge23–H159 formed, and Si7–Ge23, Si11–Si12, Si11–Ge23, Si11–Si27, Ge23–Si38 and Ge23–Si39 parted"}, {"state": "saddle 4", "is": "a saddle", "energy_eV": 1.49, "imaginary_wavenumber_per_cm": 532, "stiff_vibrations_per_cm": [1750, 2149, 2153], "bonded_neighbours_Å": {"Si11": "Si39 2.34, Si7 2.37, Si38 2.40, Ge23 2.79", "Ge23": "H159 1.60, Si27 2.43, Si12 2.46, Si11 2.79"}, "loewdin_charges_e": {"Si11": 0.11, "Ge23": -0.07, "mean of all atoms": 0.04}, "gap_eV": {"r²SCAN+rVV10": 1.63, "HSE06-D3(BJ)": 2.01}, "dipole_e_Å": 0.13, "other_bonds_since_the_reactants": "Si7–Si11, Si11–Si38, Si11–Si39, Si12–Ge23, Ge23–Si27 and Ge23–H159 formed, and Si7–Ge23, Si11–Si12, Si11–Si27, Si11–H159, Ge23–Si38 and Ge23–Si39 parted"}, {"state": "the path's end", "is": "a minimum", "energy_eV": 0.12, "stiff_vibrations_per_cm": [2059, 2155, 2158], "bonded_neighbours_Å": {"Si11": "Si39 2.36, Si7 2.37, Si38 2.40, Ge23 2.41", "Ge23": "H159 1.54, Si11 2.41, Si27 2.41, Si12 2.45"}, "loewdin_charges_e": {"Si11": 0.04, "Ge23": 0.03, "mean of all atoms": 0.04}, "gap_eV": {"r²SCAN+rVV10": 1.83, "HSE06-D3(BJ)": 2.28}, "dipole_e_Å": 0.18, "other_bonds_since_the_reactants": "Si7–Si11, Si11–Si38, Si11–Si39, Si12–Ge23, Ge23–Si27 and Ge23–H159 formed, and Si7–Ge23, Si11–Si12, Si11–Si27, Si11–H159, Ge23–Si38 and Ge23–Si39 parted"}]}, "structures": {"about": "Positions in Å of the reacting groups and the atoms that hold them, with the vacuum along +z. The slab is periodic in its plane, so two bonded atoms may be printed a cell apart. The minima and saddles are r²SCAN+rVV10's.", "the path's start": "Si7 8.56 3.87 14.91; Si11 8.56 7.84 14.91; Si12 10.97 7.81 14.88; Ge23 7.91 5.85 13.71; Si27 7.93 9.76 13.69; Si38 5.82 5.85 12.45; Si39 9.77 5.85 12.19; H159 8.06 7.84 16.31", "saddle 1": "Si7 8.91 3.99 15.18; Si11 8.89 6.61 15.39; Si12 11.09 7.55 14.97; Ge23 7.84 6.13 13.45; Si27 7.83 9.63 13.82; Si38 5.71 5.89 12.38; Si39 9.84 5.83 12.15; H159 8.13 6.94 16.62", "saddle 2": "Si7 8.66 3.45 15.26; Si11 7.17 5.23 15.02; Si12 11.41 7.79 14.93; Ge23 7.93 6.94 13.66; Si27 7.89 9.49 13.53; Si38 5.87 5.93 12.51; Si39 9.74 5.98 12.30; H159 6.29 5.55 16.18", "saddle 3": "Si7 8.55 3.76 14.90; Si11 7.63 5.67 13.88; Si12 11.15 7.90 14.87; Ge23 8.71 7.82 15.15; Si27 8.02 9.68 13.70; Si38 5.80 5.77 12.35; Si39 9.72 6.01 12.37; H159 6.73 6.16 14.98", "saddle 4": "Si7 8.55 3.90 14.86; Si11 7.94 5.87 13.66; Si12 11.01 7.77 14.90; Ge23 8.59 8.06 15.27; Si27 7.91 9.75 13.66; Si38 5.86 5.86 12.47; Si39 9.77 5.87 12.19; H159 7.70 6.74 15.36", "the path's end": "Si7 8.54 3.89 14.88; Si11 7.92 5.83 13.68; Si12 10.99 7.80 14.89; Ge23 8.54 7.80 14.91; Si27 7.92 9.78 13.68; Si38 5.85 5.85 12.46; Si39 9.75 5.85 12.20; H159 8.01 7.80 16.36"}, "notes_on_the_results": {"doubts": ["In at least one state a bare dimer is flat, with opposed spins, where the clean face's are buckled. "]}, "run_times": ["r²SCAN+rVV10 relaxation in our DFT code, with the learned potential PET-MAD choosing the steps, 4 runs (160 atoms): 44 to 77 s each on 16 vCPUs (AMD EPYC).", "r²SCAN+rVV10 single point in our DFT code, with a search for lower electronic states, 22 runs (160 atoms): 83 to 471 s each on 16 vCPUs (AMD EPYC, Intel Xeon).", "search for the step's paths with the learned potential PET-MAD and D3(BJ) (160 atoms): 5,695 s on 16 vCPUs (AMD EPYC).", "r²SCAN+rVV10 search for saddles and their ends in our DFT code, with the learned potential PET-MAD choosing the steps, 2 runs (160 atoms): 3,320 to 9,827 s each on 16 vCPUs (AMD EPYC).", "rev-vdW-DF2 single point in our DFT code, with a search for lower electronic states (160 atoms): 90 s on 16 vCPUs (AMD EPYC).", "RPBE single point in our DFT code, with a search for lower electronic states (160 atoms): 63 s on 16 vCPUs (AMD EPYC).", "HSE06-D3(BJ) single point in our DFT code, with a search for lower electronic states (160 atoms): 22 s on one H200.", "r²SCAN+rVV10 single point in our DFT code, with a search for lower electronic states (160 atoms): 353 s on 32 vCPUs (Intel Xeon).", "rev-vdW-DF2 single points on 5 structures in our DFT code, with a search for lower electronic states (160 atoms): 628 s on 16 vCPUs (AMD EPYC).", "RPBE single points on 5 structures in our DFT code, with a search for lower electronic states (160 atoms): 551 s on 16 vCPUs (AMD EPYC).", "HSE06-D3(BJ) single points on 5 structures in our DFT code, with a search for lower electronic states (160 atoms): 120 s on one H200.", "r²SCAN+rVV10 single points on 5 structures in our DFT code, with a search for lower electronic states (160 atoms): 2,029 s on 32 vCPUs (Intel Xeon).", "r²SCAN+rVV10 force constants by finite differences in our DFT code, 6 runs (160 atoms): 691 to 4,516 s each on 16 vCPUs (AMD EPYC).", "single points of a molecule or a capped cluster in HSE06-D3(BJ), ωB97M-V, r²SCAN+rVV10, in a triple-zeta basis, in our DFT code, 5 runs (56 atoms): 107 to 149 s each on 16 vCPUs (AMD EPYC, Intel Xeon)."]}